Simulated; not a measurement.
{"formula": "Li3Y2NpSe6", "space_group": "C2/m", "property": "Mössbauer parameters", "of": {"nucleus": "237Np"}, "method": {"name": "r²SCAN", "program": "dft", "known_error": "In our tests its isomer shifts missed 6 measured ones by 6 mm/s on average, of a range of 92."}, "notes": ["The parameters are for atoms at rest. They are calculated with harder PAW data than usual. Velocities are for the γ ray of 59.54 keV. The coupling is eQVzz, for the ground level's tabulated quadrupole moment Q of +3886 mb (Stone, IAEA, INDC(NDS)-0833, 2021).", "The isomer shift is against NpAl₂, from the density at the nucleus by a straight line that is fitted to the measured shifts of 6 sites. So few sites, of which only one is in a metal, make the known error itself unsure. The one of Np(VI) was missed by 16 mm/s when it was left out of the fit. We haven't compared this nucleus's calculated couplings with measured ones.", "Spin–orbit coupling is left out, which can move the gradients at and beside Np. In our tests it moved some heavy elements' by next to nothing, and Bi's in Bi₂Se₃ by over half.", "The gradients are those of the magnetic state, whose order, uneven filling of the orbitals or slight distortion can give a site a gradient or an asymmetry that the structure's symmetry forbids.", "The remaining notes are on the crystal's structure and ground state.", "A partly filled 5f shell has several states in r²SCAN, and a calculation can end in one that is up to 0.1 eV per atom above the lowest, with another gap and another ranking of the magnetic orders.", "The ground state's moments on neptunium are the spins alone, without the orbital moments that spin–orbit coupling brings. The real moments on neptunium, and their order, may be quite different, or they may vanish.", "r²SCAN puts the filled 5f levels of neptunium too high and the empty ones too low, so the real gap may be much wider than r²SCAN's.", "With spin–orbit coupling a gap in r²SCAN is usually too narrow, so it needn't be nearer the real one than the gap without.", "r²SCAN can choose the wrong magnetic order, or give one to a crystal that really has none."], "caution": "The crystal's structure or ground state is in some doubt; see the notes after the results.", "values": {"sites": {"Np": {"isomer_shift_mm_per_s": 23, "quadrupole_coupling_mm_per_s": null}}}, "structure": {"cell": {"a": 7.118, "b": 12.334, "c": 6.904, "beta": 110.07}, "sites": [["Li", "2a", 0, 0, 0], ["Li", "4g", 0, 0.3304, 0], ["Y", "4h", 0, 0.1664, 0.5], ["Np", "2d", 0, 0.5, 0.5], ["Se", "4i", 0.2441, 0, 0.7537], ["Se", "8j", 0.2457, 0.1702, 0.2473]], "relaxed_in": "r²SCAN", "starting_structure": "a calculated one from the Alexandria database"}, "ground_state": {"method": "r²SCAN", "program": "dft", "energy_above_hull_meV_per_atom": 7, "magnetic_order": "ferromagnetic", "kind_of_order_is_decided_in_this_method": false}, "notes_on_the_results": {"notes": ["At Np the calculation gives a quadrupole coupling eQVzz of +13.02 mm/s, from Vzz = +6.65 at 53° to its shortest bond (to Se) and η = 0.37, with Vzz in 10²¹ V/m².", "No quadrupole coupling is given as a value, since the f shell may be partly filled, and this calculation can't be relied on for which of its orbitals are filled.", "No hyperfine field is given, since at Np it usually comes mostly from the 5f electrons' orbital moment, which needs spin–orbit coupling.", "The remaining notes are on the crystal's structure and ground state.", "The magnetic order is undecided, since the lowest states are too close to rank with confidence.", "The gap depends on the order: in r²SCAN and on the same k-points, another state, with opposed spins and no net moment, has a gap that is 0.11 eV wider.", "The magnetic order is in doubt, since the runs that ranked the orders may have filled the orbitals differently."]}, "run_times": {"this_property": ["r²SCAN single point with electric field gradients (12 atoms, 162 k-points, spin-polarised, 800 eV cutoff): 3.1 min on 16 vCPUs (Intel Xeon)."]}}